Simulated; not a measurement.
{"formula": "PbTiO3", "space_group": "P4mm", "property": "point defect", "of": {"defect": "interstitial Fe"}, "method": {"name": "r²SCAN supercell at one k-point, searched from several starting structures in PBEsol, relaxed in VASP, given its energies by single points in our DFT code, corrected for its size, and set against HSE06's band edges, with VASP's changes of energy in a larger supercell of 125 atoms", "program": "VASP 6.6.1 for the supercells' structures, with our DFT code for their energies, our DFT code for the band edges and the permittivity, and pydefect 0.10.1 for the correction", "known_error": "Twenty-nine levels of Ti to Cu, nearly all in tetrahedral semiconductors, were 0.2 eV from measured ones on average, but both in gaps of over 3.5 eV were 0.8 too high; formation energies were 0.5 eV off for Schottky and Frenkel pairs, nearly all in halides, and a like calculation of neutral oxygen vacancies was 0.8 eV off; those tests had no larger supercell. All those tests but the oxygen vacancies' had VASP's energies for the supercells, and not our DFT code's. The cells weren't relaxed again in our DFT code, which would usually change the energies only slightly. A capture's relaxation and emission peak are more sensitive to that."}, "notes": ["Charges from +4 to 0 were calculated, in a supercell of 60 atoms whose images lie 9.7 Å apart. There, at one mean-value k-point, away from Γ, VASP relaxed 32 defect structures with PBEsol, and then, with r²SCAN, the best at each charge that the defect held. A relaxation stops, often at its first step in the second functional, once it is predicted to gain under 4 meV more in the first or 8 meV in the second, and that gain is counted. One that runs out of steps may have up to 50 meV left. The size correction (after Kumagai and Oba) uses a static permittivity of 17 to 52 by axis.", "The remaining notes are on the crystal's structure and ground state.", "The gap in r²SCAN is typically 20 to 30% too narrow, by our tests."], "caution": "Some of these results are doubtful; see the notes after them.", "structure": {"cell": {"a": 3.842, "c": 4.486}, "sites": [["Pb", "1a", 0, 0, 0], ["Ti", "1b", 0.5, 0.5, 0.4515], ["O", "1b", 0.5, 0.5, 0.8397], ["O", "2c", 0.5, 0, 0.3486]], "relaxed_in": "r²SCAN", "starting_structure": "a measured one from the Crystallography Open Database"}, "values": {"host_band_gap_eV": 3.06, "stable_charges": [4, 3, 2, 1, 0], "further_charges_may_be_stable": true, "transition_levels": [{"charges": "+4/+3", "above_valence_band_eV": 0.36, "below_conduction_band_eV": 2.71}, {"charges": "+3/+2", "above_valence_band_eV": 1.5, "below_conduction_band_eV": 1.57}, {"charges": "+2/+1", "above_valence_band_eV": 2.25, "below_conduction_band_eV": 0.81}, {"charges": "+1/0", "above_valence_band_eV": 2.6, "below_conduction_band_eV": 0.46}], "formation_energy_with_fermi_level_at_valence_band_top_eV": {"+4": -3.76, "+3": -3.4, "+2": -1.9, "+1": 0.35, "0": 2.95}, "formation_energy_with_fermi_level_in_mid_gap_eV": 1.16, "growth_for_these_energies": {"favours_the_defect": "most", "chemical_potentials_from_elements_at_0_K_eV": {"Fe": -0.23}, "in_equilibrium_with": ["elemental Pb", "solid PbTi₃O₇ from the Materials Project", "solid Fe₃O₄ from the Materials Project"]}, "unpaired_electrons": {"+4": 4, "+3": 3, "+2": 2, "+1": 1, "0": 0}, "capture_of_a_carrier": {"charge_before": 3, "captures": "electron", "zero_phonon_line_eV": 1.57, "relaxation_energy_eV": null, "mean_phonon_energy_meV": null, "huang_rhys_factor": null, "classical_barrier_to_nonradiative_capture_eV": null, "emission_peak_if_radiative_eV": null, "emission_width_at_300_K_eV": null}}, "ground_state": {"method": "r²SCAN", "program": "our DFT code", "energy_above_hull_meV_per_atom": 0, "magnetic_order": "none"}, "notes_on_the_results": {"notes": ["Aligned by the mean electrostatic potential, HSE06's valence-band top lies 0.37 eV below r²SCAN's, and its conduction-band bottom 0.55 eV above r²SCAN's, whose gap is 2.14 eV with the supercell's settings. These values leave out spin–orbit coupling, which narrows the ground state's gap by 0.02 eV. Unless it is said below, a deep level stays put while those edges move, so its depth changes by that edge's shift.", "The formation energies and levels are from single points in our DFT code with r²SCAN, at the same k-point, on the structures that VASP relaxed: the perfect cell's and the defect's at charges of +4, +3, +2, +1 and 0. The elements' energies are our DFT code's too, as the chemical potentials are. The structures, the spins, the orbitals that decide which states count, the changes in the larger supercell and the relaxation that follows a capture are VASP's. So are r²SCAN's own gap and band edges above.", "With r²SCAN, VASP also relaxed the states that are stable or nearly so in a larger supercell, of 125 atoms whose images lie 12.4 Å apart, and corrected them likewise. That changed their energies by −0.17 eV at +4, −0.17 eV at +3, −0.08 eV at +2, −0.02 eV at +1 and −0.03 eV at 0. The results include those changes, while the structures, the relaxation that follows a capture and any other state's energy are the first cell's. Counting from the valence-band top, the first cell alone gave (+4/+3) at 0.36 eV; (+3/+2) at 1.40 eV; (+2/+1) at 2.19 eV; (+1/0) at 2.61 eV.", "At a charge of +2, with two unpaired electrons and 90% of the atoms' spin on one Fe, it has 4 O at 1.87 Å, and one Pb atom has moved 0.9 Å away from it. At a charge of +1, with one unpaired electron and 75% of the atoms' spin on one Fe, it has 4 O at 1.88 to 1.94 Å, and one Pb atom has moved 0.8 Å away from it. At a charge of +3, with three unpaired electrons and 89% of the atoms' spin on one Fe, it has 4 O at 1.82 Å, and one Pb atom has moved 1.0 Å away from it. At a charge of +4, with four unpaired electrons and 78% of the atoms' spin on one Fe, it has 4 O at 1.80 Å, and one Pb atom has moved 1.0 Å away from it. At a charge of 0, it has 4 O at 1.94 Å, and one Pb atom has moved 0.7 Å away from it.", "From its element at 0 K, whatever else that would form, it costs 0.23 eV less.", "At a charge of +3 the defect can capture an electron from the conduction-band bottom, which frees 1.57 eV. The energy that the atoms then give to phonons is uncertain, since before they move the captured carrier may lie partly in a band, so it isn't given, and nor is what follows from it. Any error in HSE06's gap passes into these energies. Transitions within Fe's own d or f shells weren't calculated.", "Where Fe has a partly filled d or f shell, its levels are less sure, since r²SCAN misplaces such a shell. No run was made at a negative charge, since the search stops where PBEsol shows no level of the defect's own for more electrons, so such a state isn't ruled out.", "O₂ is taken as no richer than at 1000 K and 1 bar, and all else is at 0 K. With the Fermi level less than 1.13 eV above the valence-band top its energy is below zero, so it would form until it had pushed the Fermi level back.", "The level (+4/+3) lies inside r²SCAN's own valence band, and would leave the gap if it moved with that edge to HSE06's. Only its likeliest places were calculated, so a lower one may have been missed. Only the nearest neighbours are listed, so longer bonds may be left out. In such a compound of Pb and Ti, HSE06's gap may be too wide as well as too narrow, and the levels' depths err with it. The edges' error also passes into the formation energies of charged states, and of those with a shallow or localised carrier.", "The remaining notes are on the crystal's structure and ground state.", "Its cell's c ends 8% longer than in the measured structure from which it began, which is beyond the usual error."]}, "run_times": {"this_property": ["Our DFT code, r²SCAN single point, 8 runs: from 3 s (5 atoms, 150 k-points) to 2.6 min (61 atoms, 1 k-point, spin-polarised, charged cell) on 4 vCPUs, summing to 6.6 min.", "Our DFT code, HSE06 single point with band energies (5 atoms, 180 k-points, bands at 2 k-points): 19 s on 16 vCPUs (AMD EPYC).", "Our DFT code, r²SCAN single point with band energies (5 atoms, 256 k-points, bands at 4 k-points): 7 s on 4 vCPUs (Intel Xeon).", "Our DFT code, r²SCAN DFPT Γ-point phonons, permittivity and Born charges with their ground state (5 atoms, 150 k-points, further k-points of its own for the field's response): 19 s on 4 vCPUs (Intel Xeon 6975P-C).", "pydefect, finite-size charge corrections, 37 runs: 2 to 4 s each on 4 vCPUs, summing to 95 s.", "Its runs, timed or not, include those on the perfect crystal, and any on an element, but not those behind its hull of competing phases."]}}